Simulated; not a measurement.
{"formula": "FeSO4", "space_group": "Pnma", "property": "magnetic order and moments", "units": {"net spin moment": "μB per formula unit", "spin moment of Fe": "μB"}, "notes": ["An atom's calculated moment is the spin within a sphere whose radius is about 0.4 of its shortest bond. That isn't what is measured: in an ionic crystal it leaves out part of the ion's spin, a tenth in one test. So no difference from a measured moment is worked out.", "The measured volume is a single paper's, mostly at room temperature, and other papers' can differ from it by 1 or 2%.", "A ground state's magnetic order is among collinear orders.", "A ground state's net spin moment is of the spins alone.", "A ground state's spin moment of Fe is of the spin within an atomic sphere.", "A hybrid's magnetic order is among a few collinear orders from r²SCAN's search.", "The starting structure is a measured one from the Crystallography Open Database, with 24 atoms in the primitive cell.", "The ground states with a U are in r²SCAN+U (U = 2.5 eV on Fe) and PBE+U (U = 3.5 eV on Fe).", "Each ground state has the lowest of a few collinear magnetic orders, which needn't be the real crystal's.", "A method without structure_from relaxed the crystal itself. Its time sums all of its runs on this crystal, with any search of magnetic orders. A method with structure_from starts from that ground state, whose runs its time leaves out, and so does one with relaxed_again_from, which then relaxes the crystal by its own method. Runs on elements and free atoms, which many crystals share, are mostly left out too. Machines differ, so like runs' times can differ severalfold. K-points are counted before symmetry."], "caution": "Some of these results are doubtful; see the notes after them.", "calculated": {"the local density approximation": [{"method": "LDA", "program": "our DFT code", "qualified_as": {"net spin moment": "in its own antiferromagnetic order"}, "notes": ["The ground state's runs didn't search the filling of the open d or f shell, so a state of lower energy, perhaps with a gap, may have been missed."], "values": {"magnetic order": "antiferromagnetic", "net spin moment": 0.0, "spin moment of Fe": 3.24}, "volume_above_measured_percent": -7.3, "vCPU_hours": 3.8, "longest_run": "Our DFT code, LDA single point with band energies (48 atoms, 192 k-points, bands at 111 k-points, spin-polarised): 2.1 min on 16 vCPUs (AMD EPYC)"}], "GGAs": [{"method": "AM05", "program": "VASP 6.6.1", "qualified_as": {"net spin moment": "in its own antiferromagnetic order"}, "notes": ["The ground state's runs didn't search the filling of the open d or f shell, so a state of lower energy, perhaps with a gap, may have been missed."], "values": {"magnetic order": "antiferromagnetic", "net spin moment": 0.0, "spin moment of Fe": 3.29}, "volume_above_measured_percent": -0.1}, {"method": "BLYP", "program": "our DFT code", "qualified_as": {"net spin moment": "in its own antiferromagnetic order"}, "values": {"magnetic order": "antiferromagnetic", "net spin moment": 0.0, "spin moment of Fe": 3.3}, "volume_above_measured_percent": 8.5, "vCPU_hours": 2.1, "longest_run": "Our DFT code, BLYP single point with band energies (48 atoms, 72 k-points, bands at 73 k-points, spin-polarised): 2.2 min on 16 vCPUs (AMD EPYC)"}, {"method": "PBE", "program": "VASP 6.6.1", "qualified_as": {"net spin moment": "in its own antiferromagnetic order"}, "values": {"magnetic order": "antiferromagnetic", "net spin moment": 0.0, "spin moment of Fe": 3.31}, "volume_above_measured_percent": 4.2}, {"method": "PBE", "program": "our DFT code", "qualified_as": {"net spin moment": "in its own antiferromagnetic order"}, "values": {"magnetic order": "antiferromagnetic", "net spin moment": 0.0, "spin moment of Fe": 3.3}, "volume_above_measured_percent": 4.5, "vCPU_hours": 2.3, "longest_run": "Our DFT code, PBE single point with band energies (48 atoms, 72 k-points, bands at 73 k-points, spin-polarised): 93 s on 16 vCPUs (AMD EPYC)"}, {"method": "PBEsol", "program": "our DFT code", "qualified_as": {"net spin moment": "in its own antiferromagnetic order"}, "values": {"magnetic order": "antiferromagnetic", "net spin moment": 0.0, "spin moment of Fe": 3.27}, "volume_above_measured_percent": -1.2, "vCPU_hours": 2.7, "longest_run": "Our DFT code, PBEsol single point with band energies (48 atoms, 160 k-points, bands at 79 k-points, spin-polarised): 97 s on 16 vCPUs (AMD EPYC)"}, {"method": "PBEsol", "program": "VASP 6.6.1", "qualified_as": {"net spin moment": "in its own antiferromagnetic order"}, "values": {"magnetic order": "antiferromagnetic", "net spin moment": 0.0, "spin moment of Fe": 3.28}, "volume_above_measured_percent": -1.1}, {"method": "revPBE", "program": "our DFT code", "qualified_as": {"net spin moment": "in its own antiferromagnetic order"}, "values": {"magnetic order": "antiferromagnetic", "net spin moment": 0.0, "spin moment of Fe": 3.32}, "volume_above_measured_percent": 9.2, "vCPU_hours": 2.4, "longest_run": "Our DFT code, revPBE single point with band energies (48 atoms, 72 k-points, bands at 73 k-points, spin-polarised): 1.7 min on 16 vCPUs (Intel Xeon)"}, {"method": "RPBE", "program": "our DFT code", "qualified_as": {"net spin moment": "in its own antiferromagnetic order"}, "values": {"magnetic order": "antiferromagnetic", "net spin moment": 0.0, "spin moment of Fe": 3.32}, "volume_above_measured_percent": 10.7, "vCPU_hours": 2.0, "longest_run": "Our DFT code, RPBE single point with band energies (48 atoms, 72 k-points, bands at 73 k-points, spin-polarised): 91 s on 16 vCPUs (AMD EPYC)"}], "GGAs with dispersion forces": [{"method": "BEEF-vdW", "program": "VASP 6.6.1", "qualified_as": {"net spin moment": "in its own antiferromagnetic order"}, "values": {"magnetic order": "antiferromagnetic", "net spin moment": 0.0, "spin moment of Fe": 3.35}, "volume_above_measured_percent": 6.3}, {"method": "optB86b-vdW", "program": "VASP 6.6.1", "qualified_as": {"net spin moment": "in its own antiferromagnetic order"}, "values": {"magnetic order": "antiferromagnetic", "net spin moment": 0.0, "spin moment of Fe": 3.31}, "volume_above_measured_percent": -0.1}, {"method": "optB88-vdW", "program": "VASP 6.6.1", "qualified_as": {"net spin moment": "in its own antiferromagnetic order"}, "values": {"magnetic order": "antiferromagnetic", "net spin moment": 0.0, "spin moment of Fe": 3.31}, "volume_above_measured_percent": 0.8}, {"method": "PBE+D3", "program": "our DFT code", "qualified_as": {"net spin moment": "in its own antiferromagnetic order"}, "caution": "Some of these results are doubtful; see the notes after them.", "values": {"magnetic order": "antiferromagnetic", "net spin moment": 0.0, "spin moment of Fe": 3.3}, "volume_above_measured_percent": 1.1, "vCPU_hours": 2.5, "longest_run": "Our DFT code, PBE+D3 single point with band energies (48 atoms, 72 k-points, bands at 49 k-points, spin-polarised): 2.2 min on 16 vCPUs (AMD EPYC)"}, {"method": "rev-vdW-DF2", "program": "VASP 6.6.1", "qualified_as": {"net spin moment": "in its own antiferromagnetic order"}, "values": {"magnetic order": "antiferromagnetic", "net spin moment": 0.0, "spin moment of Fe": 3.3}, "volume_above_measured_percent": 0.3}, {"method": "revPBE+D3", "program": "our DFT code", "qualified_as": {"net spin moment": "in its own antiferromagnetic order"}, "caution": "Some of these results are doubtful; see the notes after them.", "values": {"magnetic order": "antiferromagnetic", "net spin moment": 0.0, "spin moment of Fe": 3.32}, "volume_above_measured_percent": 1.6, "vCPU_hours": 2.3, "longest_run": "Our DFT code, revPBE+D3 single point with band energies (48 atoms, 72 k-points, bands at 49 k-points, spin-polarised): 94 s on 16 vCPUs (Intel Xeon)"}, {"method": "rVV10", "program": "VASP 6.6.1", "qualified_as": {"net spin moment": "in its own antiferromagnetic order"}, "values": {"magnetic order": "antiferromagnetic", "net spin moment": 0.0, "spin moment of Fe": 3.3}, "volume_above_measured_percent": 2.0}, {"method": "vdW-DF-cx", "program": "VASP 6.6.1", "qualified_as": {"net spin moment": "in its own antiferromagnetic order"}, "values": {"magnetic order": "antiferromagnetic", "net spin moment": 0.0, "spin moment of Fe": 3.3}, "volume_above_measured_percent": -0.7}, {"method": "vdW-DF2", "program": "VASP 6.6.1", "qualified_as": {"net spin moment": "in its own antiferromagnetic order"}, "values": {"magnetic order": "antiferromagnetic", "net spin moment": 0.0, "spin moment of Fe": 3.31}, "volume_above_measured_percent": 7.4}, {"method": "vdW-DF3-opt2", "program": "VASP 6.6.1", "qualified_as": {"net spin moment": "in its own antiferromagnetic order"}, "values": {"magnetic order": "antiferromagnetic", "net spin moment": 0.0, "spin moment of Fe": 3.3}, "volume_above_measured_percent": -0.4}], "meta-GGAs": [{"method": "LAK", "program": "VASP 6.6.1", "qualified_as": {"net spin moment": "in its own antiferromagnetic order"}, "values": {"magnetic order": "antiferromagnetic", "net spin moment": 0.0, "spin moment of Fe": 3.43}, "volume_above_measured_percent": 1.7}, {"method": "MS2", "program": "VASP 6.6.1", "qualified_as": {"net spin moment": "in its own antiferromagnetic order"}, "values": {"magnetic order": "antiferromagnetic", "net spin moment": 0.0, "spin moment of Fe": 3.34}, "volume_above_measured_percent": 0.5}, {"method": "revTPSS", "program": "VASP 6.6.1", "qualified_as": {"magnetic order": "undecided", "net spin moment": "in its own antiferromagnetic order"}, "caution": "Some of these results are doubtful; see the notes after them.", "values": {"magnetic order": "antiferromagnetic", "net spin moment": 0.0, "spin moment of Fe": 3.32}, "volume_above_measured_percent": 1.6, "notes_on_the_results": {"notes": ["The order that is lowest in the list has no final run to set against this one, so the pattern of the opposed spins is in doubt."]}}, {"method": "r²SCAN", "program": "our DFT code", "qualified_as": {"net spin moment": "in its own antiferromagnetic order"}, "values": {"magnetic order": "antiferromagnetic", "net spin moment": 0.0, "spin moment of Fe": 3.39}, "volume_above_measured_percent": 0.1, "vCPU_hours": 1.3, "H100_GPU_hours": 0.0012, "longest_run": "Our DFT code, r²SCAN single point with band energies (48 atoms, 72 k-points, bands at 39 k-points, spin-polarised): 63 s on 16 vCPUs (AMD EPYC)"}, {"method": "r²SCAN", "program": "VASP 6.6.1", "qualified_as": {"net spin moment": "in its own antiferromagnetic order"}, "values": {"magnetic order": "antiferromagnetic", "net spin moment": 0.0, "spin moment of Fe": 3.39}, "volume_above_measured_percent": 0.0}, {"method": "r²SCAN", "program": "ABINIT 10.8.3", "qualified_as": {"net spin moment": "in its own antiferromagnetic order"}, "values": {"magnetic order": "antiferromagnetic", "net spin moment": 0.0, "spin moment of Fe": 3.38}, "volume_above_measured_percent": -0.2}, {"method": "r²SCAN+D3", "program": "our DFT code", "qualified_as": {"net spin moment": "in its own antiferromagnetic order"}, "caution": "Some of these results are doubtful; see the notes after them.", "values": {"magnetic order": "antiferromagnetic", "net spin moment": 0.0, "spin moment of Fe": 3.38}, "volume_above_measured_percent": -1.4, "vCPU_hours": 1.6, "longest_run": "Our DFT code, r²SCAN+D3 single point with band energies (48 atoms, 72 k-points, bands at 4 k-points, spin-polarised): 68 s on 16 vCPUs (AMD EPYC)"}, {"method": "r²SCAN+D4", "program": "our DFT code", "qualified_as": {"net spin moment": "in its own antiferromagnetic order"}, "values": {"magnetic order": "antiferromagnetic", "net spin moment": 0.0, "spin moment of Fe": 3.38}, "volume_above_measured_percent": -1.2, "vCPU_hours": 2.4, "longest_run": "Our DFT code, r²SCAN+D4 single point with band energies (48 atoms, 72 k-points, bands at 39 k-points, spin-polarised): 2.8 min on 16 vCPUs (Intel Xeon)"}, {"method": "r²SCAN+rVV10", "program": "our DFT code", "qualified_as": {"net spin moment": "in its own antiferromagnetic order"}, "values": {"magnetic order": "antiferromagnetic", "net spin moment": 0.0, "spin moment of Fe": 3.38}, "volume_above_measured_percent": -1.7, "vCPU_hours": 1.9, "longest_run": "Our DFT code, r²SCAN+rVV10 single point with band energies (48 atoms, 72 k-points, bands at 39 k-points, spin-polarised): 70 s on 16 vCPUs (AMD EPYC)"}], "functionals with a Hubbard U": [{"method": "PBE+U", "program": "our DFT code", "qualified_as": {"net spin moment": "in its own antiferromagnetic order"}, "values": {"magnetic order": "antiferromagnetic", "net spin moment": 0.0, "spin moment of Fe": 3.41}, "volume_above_measured_percent": 6.0, "vCPU_hours": 1.2, "longest_run": "Our DFT code, PBE+U search for the lowest filling of the orbitals (24 atoms, 12 k-points, spin-polarised, light settings): 62 s on 4 vCPUs (AMD EPYC)"}, {"method": "r²SCAN+U", "program": "our DFT code", "qualified_as": {"net spin moment": "in its own antiferromagnetic order"}, "values": {"magnetic order": "antiferromagnetic", "net spin moment": 0.0, "spin moment of Fe": 3.44}, "volume_above_measured_percent": 1.0, "vCPU_hours": 1.7, "longest_run": "Our DFT code, r²SCAN+U single point (24 atoms, 144 k-points, spin-polarised): 3.4 min on 4 vCPUs (Intel Xeon Platinum 8259CL)"}], "hybrid functionals": [{"method": "B3LYP", "program": "our DFT code", "qualified_as": {"net spin moment": "in its own antiferromagnetic order"}, "values": {"magnetic order": "antiferromagnetic", "net spin moment": 0.0, "spin moment of Fe": 3.42}, "volume_above_measured_percent": 5.0, "vCPU_hours": 15, "longest_run": "Our DFT code, B3LYP single point (48 atoms, 12 k-points, spin-polarised): 11 min on 32 vCPUs (AMD EPYC)"}, {"method": "HSE06", "program": "our DFT code", "qualified_as": {"net spin moment": "in its own antiferromagnetic order"}, "values": {"magnetic order": "antiferromagnetic", "net spin moment": 0.0, "spin moment of Fe": 3.44}, "volume_above_measured_percent": 2.2, "vCPU_hours": 10, "longest_run": "Our DFT code, HSE06 single point (48 atoms, 12 k-points, spin-polarised): 5.1 min on 32 vCPUs (AMD EPYC)"}, {"method": "HSE06+D3", "program": "our DFT code", "qualified_as": {"net spin moment": "in its own antiferromagnetic order"}, "caution": "Some of these results are doubtful; see the notes after them.", "values": {"magnetic order": "antiferromagnetic", "net spin moment": 0.0, "spin moment of Fe": 3.44}, "volume_above_measured_percent": -1.2, "vCPU_hours": 12, "longest_run": "Our DFT code, HSE06+D3 single point (48 atoms, 12 k-points, spin-polarised): 8.1 min on 32 vCPUs (AMD EPYC)"}, {"method": "HSEsol", "program": "our DFT code", "qualified_as": {"net spin moment": "in its own antiferromagnetic order"}, "values": {"magnetic order": "antiferromagnetic", "net spin moment": 0.0, "spin moment of Fe": 3.42}, "volume_above_measured_percent": -1.7, "vCPU_hours": 45, "longest_run": "Our DFT code, HSEsol single point (48 atoms, 3×3×3 k-mesh, spin-polarised): 32 min on 16 vCPUs (Intel Xeon)"}, {"method": "PBE0", "program": "our DFT code", "qualified_as": {"net spin moment": "in its own antiferromagnetic order"}, "values": {"magnetic order": "antiferromagnetic", "net spin moment": 0.0, "spin moment of Fe": 3.44}, "volume_above_measured_percent": 2.0, "vCPU_hours": 13, "longest_run": "Our DFT code, PBE0 single point (48 atoms, 12 k-points, spin-polarised): 6.2 min on 32 vCPUs (AMD EPYC)"}, {"method": "r²SCAN0", "program": "our DFT code", "qualified_as": {"net spin moment": "in its own antiferromagnetic order"}, "values": {"magnetic order": "antiferromagnetic", "net spin moment": 0.0, "spin moment of Fe": 3.47}, "volume_above_measured_percent": -0.7, "vCPU_hours": 15, "longest_run": "Our DFT code, r²SCAN0 single point (48 atoms, 12 k-points, spin-polarised): 7.9 min on 32 vCPUs (AMD EPYC)"}, {"method": "r²SCANh", "program": "our DFT code", "qualified_as": {"net spin moment": "in its own antiferromagnetic order"}, "values": {"magnetic order": "antiferromagnetic", "net spin moment": 0.0, "spin moment of Fe": 3.43}, "volume_above_measured_percent": -0.3, "vCPU_hours": 11, "longest_run": "Our DFT code, r²SCANh single point (48 atoms, 12 k-points, spin-polarised): 7.7 min on 32 vCPUs (AMD EPYC)"}]}, "without_a_value": [{"methods": ["SCAN in VASP"], "why": "Our set-up doesn't run it."}, {"methods": ["r²SCAN-L in VASP"], "why": "Our set-up doesn't run it."}, {"methods": ["OFR2 in VASP"], "why": "Our set-up doesn't run it."}], "notes_on_the_results": {"notes_on_several_methods": [{"methods": ["PBE+D3", "revPBE+D3", "r²SCAN+D3", "HSE06+D3"], "note": "D3's coefficients change steeply with this crystal's size, which may have given it a false cell, energy, modulus or magnetic order."}]}}